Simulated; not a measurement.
{"formula": "CsK3Tl2Br6", "space_group": "C2/m", "property": "electric field gradients and quadrupole couplings", "method": {"name": "r²SCAN+rVV10", "program": "dft", "known_error": "In our tests on 74 crystals, 83 quadrupole couplings of various elements lay typically 10% from the measured ones, and within 25% four times in five, though small ones can be far off."}, "notes": ["The gradients are for atoms at rest. Vzz is the tensor's principal value of largest size. A coupling is the size of eQVzz/h, for the isotope's tabulated quadrupole moment Q (Stone, IAEA, INDC(NDS)-0833, 2021). A site's number counts its element's sites in the structure's order.", "Spin–orbit coupling is left out, which can move the gradients at and beside Tl. In our tests it moved some heavy elements' by next to nothing, and Bi's in Bi₂Se₃ by over half.", "We haven't compared a gradient at Tl with measurement, so the known error doesn't cover it.", "The remaining notes are on the crystal's structure and ground state.", "Without spin–orbit coupling, the gap in r²SCAN+rVV10 of a halide of Tl or Pb is typically about 10% too narrow.", "With spin–orbit coupling a gap in r²SCAN+rVV10 is usually too narrow, so it needn't be nearer the real one than the gap without."], "caution": "Some of these results are doubtful; see the notes after them.", "structure": {"cell": {"a": 20.681, "b": 4.686, "c": 9.525, "beta": 104.53}, "sites": [["Cs", "2a", 0, 0, 0], ["K", "2c", 0, 0, 0.5], ["K", "4i", 0.3342, 0, 0.171], ["Tl", "4i", 0.3315, 0, 0.6655], ["Br", "4i", 0.1665, 0, 0.5836], ["Br", "4i", 0.1743, 0, 0.0819], ["Br", "4i", 0.4987, 0, 0.2712]], "relaxed_in": "r²SCAN+rVV10", "starting_structure": "a calculated one from the Alexandria database"}, "values": {"sites": {"Cs": {"Vzz_1e21_V_per_m2": 2.83, "asymmetry": 0.94, "isotope": "133Cs", "quadrupole_coupling_size_MHz": 0.234, "highest_NQR_line_MHz": 0.045}, "K1": {"Vzz_1e21_V_per_m2": 0.93, "asymmetry": 0.78, "isotope": "39K", "quadrupole_coupling_size_MHz": 1.36, "highest_NQR_line_MHz": 0.747}, "K2": {"Vzz_1e21_V_per_m2": -0.55, "asymmetry": 0.07, "isotope": "39K", "quadrupole_coupling_size_MHz": 0.802, "highest_NQR_line_MHz": 0.401}, "Tl": {"Vzz_1e21_V_per_m2": -1.73, "asymmetry": 0.22}, "Br1": {"Vzz_1e21_V_per_m2": 1.4, "asymmetry": 0.28, "Vzz_axis": "at 48° to its shortest bond (to Tl)", "isotope": "79Br", "quadrupole_coupling_size_MHz": 10.5, "highest_NQR_line_MHz": 5.29}, "Br2": {"Vzz_1e21_V_per_m2": -4.19, "asymmetry": 0.25, "Vzz_axis": "along its bonds to Cs and K", "isotope": "79Br", "quadrupole_coupling_size_MHz": 31.3, "highest_NQR_line_MHz": 15.8}, "Br3": {"Vzz_1e21_V_per_m2": 4.32, "asymmetry": 0.14, "Vzz_axis": "along its bonds to K and Tl", "isotope": "79Br", "quadrupole_coupling_size_MHz": 32.2, "highest_NQR_line_MHz": 16.2}}}, "ground_state": {"method": "r²SCAN+rVV10", "program": "dft", "energy_above_hull_meV_per_atom": 28, "magnetic_order": "none"}, "notes_on_the_results": {"notes": ["By Löwdin's projections, Br1's p orbital along the axis of Vzz holds 1.85 electrons, and the two across it 1.86 each on average; Br2's p orbital along the axis of Vzz holds 1.88 electrons, and the two across it 1.85 each on average; Br3's p orbital along the axis of Vzz holds 1.85 electrons, and the two across it 1.87 each on average. These counts move charge from anions to cations, so they compare only between sites with like neighbours, and to about 0.03 electron. In our tests an imbalance of under 0.2 electron followed the gradient poorly.", "Where the asymmetry is near 1, Vzz's sign and axis say little."]}, "run_times": {"this_property": ["r²SCAN+rVV10 single point with electric field gradients (12 atoms, 96 k-points): 15 s on 16 vCPUs (Intel Xeon).", "r²SCAN+rVV10 single point (12 atoms, 96 k-points): 23 s on 16 vCPUs (Intel Xeon).", "Together these used 10 vCPU-minutes."]}}